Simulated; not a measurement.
{"formula": "YRhGe3", "space_group": "P2/m", "property": "Bader charges", "method": {"name": "r²SCAN, with Bader's analysis of the density", "program": "our DFT code", "known_error": "In our tests on over 100 crystals, our DFT code's and VASP's mean charges of an element differed by 0.01 e in the median, and by about 0.3 e at most, in perchlorates, where our DFT code's match a calculation with all the electrons."}, "notes": ["Sites are numbered by element in the order of the structure's list, and are given only where an element's atoms differ by 0.05 e or more.", "A Bader charge is not an oxidation state: in a salt it's usually smaller, and in an alloy it also counts how the atoms share the space.", "Our own script averages the atoms' charges, and gives any maximum of the density on a bond between two like atoms of a non-metal or metalloid to those atoms.", "Electrons between the atoms, as in an electride, count as an atom's unless the density has a maximum there."], "values": {"mean_charges_e": {"Y": 1.74, "Rh": -1.08, "Ge": -0.22}, "charges_of_unlike_sites_e": {"Ge1": 0.07, "Ge2": 0.04, "Ge3": -0.78}, "mean_basin_volumes_Å3": {"Y": 16.0, "Rh": 20.5, "Ge": 20.0}}, "structure": {"cell": {"a": 4.187, "b": 4.141, "c": 11.319, "beta": 100.54}, "sites": [["Y", "2m", 0.1697, 0, 0.3381], ["Rh", "2n", 0.3927, 0.5, 0.7777], ["Ge", "2m", 0.4349, 0, 0.8903], ["Ge", "2n", 0.0542, 0.5, 0.1107], ["Ge", "2n", 0.2822, 0.5, 0.5641]], "relaxed_in": "r²SCAN", "starting_structure": "a calculated one from the Alexandria database"}, "ground_state": {"method": "r²SCAN", "program": "our DFT code", "energy_above_hull_meV_per_atom": 59, "magnetic_order": "none"}, "notes_on_the_results": {"notes": ["The remaining notes are on the crystal's structure and ground state.", "The crystal's structure is within 0.1 Å of space group Cmmm."]}, "run_times": {"this_property": ["Our DFT code, r²SCAN single point with Bader charges (10 atoms, 480 k-points): 42 s on 16 vCPUs (Intel Xeon)."]}}